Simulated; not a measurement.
{"formula": "SrMg4Ge2", "space_group": "P4_2/mnm", "property": "optical response and colour of a metal", "method": {"name": "r²SCAN", "program": "dft", "known_error": "In our tests on 21 metals, its reflectance near 633 nm missed the measured one by 4 percentage points in the median, but by 19 to 28 in copper, TiN and AuAl₂, and in an earlier test by 38 in VN."}, "notes": ["The spectrum is that of independent particles, without local fields or spin–orbit coupling. The free electrons' damping isn't calculated, but taken as 0.1 eV. The transitions between bands are smeared by 0.1 eV, and their lifetimes, which would smooth peaks and dips, are left out.", "A reflectance is a flat surface's at normal incidence, and the colour is that of its mirror reflection in daylight. They and ε are means over polarisations. The film is free-standing and has that mean ε, and the sunlight is AM1.5G. The sphere is far smaller than the wavelength, and a value for a range is a mean over photon energy. The dip is the lowest clear local minimum from 390 to 750 nm, and its place is only rough.", "The lowest plasmon is taken as the first energy at which ε₁ rises through zero with an ε₂ under 2, or under 5 if that zero is sharp. The strongest peak of energy loss can lie far higher. Over 8 eV ε₁ often grazes zero, so the plasmon can be many eV wide, and another zero could have counted. Its energy hasn't been tested against measurement."], "structure": {"cell": {"a": 8.601, "c": 4.348}, "sites": [["Sr", "2a", 0, 0, 0], ["Mg", "8i", 0.1635, 0.588, 0], ["Ge", "4f", 0.2862, 0.2862, 0]], "relaxed_in": "r²SCAN", "starting_structure": "a calculated one from the Alexandria database"}, "values": {"unscreened_plasma_energy_of_free_electrons_eV": 2.96, "least_unscreened_plasma_energy_over_polarisations_eV": 2.59, "polarisation_of_plasmon_and_onset": "across c", "lowest_plasmon_eV": 12.57, "interband_onset_eV": null, "reflectance_percent": {"450 nm": 57, "550 nm": 58, "633 nm": 56, "650 nm": 56}, "permittivity_at_633_nm": {"ε1": 5.6, "ε2": 26}, "dip_in_reflectance": {"wavelength_nm": 410, "reflectance_percent": 55}, "interband_ε2": {"0.5 eV": 36, "0.75 eV": 21, "1 eV": 18, "1.25 eV": 23, "1.5 eV": 23, "2 eV": 25, "3 eV": 15, "5 eV": 4.7}, "colour_CIELAB": {"L*": 81, "a*": -3, "b*": 0, "C*": 3}, "sunlight_absorbed_by_an_opaque_piece_percent": 45, "daylight_through_a_10_nm_film_percent": 17, "width_of_hyperbolic_range_eV": 0.0, "absorption_of_a_small_sphere_in_water_um2_per_um3": {"400 to 700 nm": 13, "700 to 1350 nm": 4.1}, "mean_interband_ε2_from_800_to_2500_nm": 23}, "ground_state": {"method": "r²SCAN", "program": "dft", "energy_above_hull_meV_per_atom": 34, "magnetic_order": "none"}, "notes_on_the_results": {"notes": ["The free electrons' plasma energy is 2.96 eV (3.1 across c and 2.6 along c). The plasmon is given for light polarised across c, where the crystal conducts best. That polarisation's ε₁ first rises through zero at 0.78 eV, but with an ε₂ of 26 that is too damped to count as a plasmon. The lowest zero that is sharp, or has little loss, is the plasmon at 12.57 eV.", "Up to 8 eV, the mean ε₂ of the transitions between bands has a local peak of 26 at 2.2 eV. For light polarised across c, the ε₂ of the transitions between bands is already over 1 at 0.3 eV, the lowest energy that is looked at, so no onset is given. A clear window, in which it stays under 1 just above the plasmon, is looked for only where the plasmon lies under 5 eV.", "At 633 nm, by axis, ε is −0.78 + 24i across c and 18 + 29i along c.", "The absorption of a small sphere of it in water has no strong, clear peak between 0.5 and 5 eV, but rises to 108 μm² per μm³ by 5 eV. The sphere's plasmon needs ε₁ near −3.5 and a small ε₂.", "From 2.20 eV to 2.46 eV, ε₁ is negative for one polarisation and positive for another, and that is the widest of several such stretches. But to count as hyperbolic it has to be larger in size than ε₂ in both, and no such range is 0.05 eV wide. Within that stretch it comes nearest at 2.30 eV, where ε is −4.0 + 24i across c and 4.4 + 29i along c."]}, "run_times": {"this_property": ["r²SCAN single point with independent-particle optics (14 atoms, 180 k-points, 45-point k-mesh for the optics, 181 bands, k·p interpolation between the k-points): 2.1 min on 4 vCPUs (AMD EPYC)."]}}